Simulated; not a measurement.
{"formula": "DyNiSi2", "space_group": "Cmcm", "property": "relaxed structure and formation energy", "method": {"name": "r²SCAN", "program": "our DFT code", "known_error": "On compounds of trivalent lanthanides with 4f in the core in our tests, it missed measured volumes by 1.5% and five formation enthalpies by 0.1 eV per atom on average. Its competing phases and elements may have used one too. Put on one zero, their energies agreed within 0.13 meV per atom in nine of ten, but about one magnetic run in fifty ended in another state."}, "notes": ["A learned potential took the relaxation's first steps, and DFT finished it. No distortion of lower symmetry was looked for, except any that an order of spins or orbitals brings, so the crystal may be unstable against one.", "The hull is built from a list of measured and predicted phases of these elements, in the same method. Most of those were relaxed by a learned potential and then loosely by DFT, which in a few left the potential's cell as it was.", "The states at the Fermi level are averaged over about 0.1 eV.", "A label such as Si1 counts that element's sites, in the structure's order.", "The formation energy is relative to hcp Dy (taken without spin, though weak 5d moments would lower it by about 20 meV per atom), ferromagnetic fcc Ni and diamond Si.", "Our list of phases has no other structure of this formula, so none was compared.", "Dy is calculated as trivalent, with its 4f electrons held in the core, so their moment and levels are left out. Its PAW file is pslibrary's, regenerated with an added f projector that was set by agreement with VASP.", "Holding 4f in the core leaves false steps in formation energy from one lanthanide to the next. The energy above the hull mostly cancels these steps. A frozen 4f shell overstates the lanthanides' contraction. In our r²SCAN tests against measured cells, insulators' volumes were typically 2% too large with Pr or Nd and 1 to 2% too small with Dy to Tm, against 0.5% too large with Y, La or Lu."], "values": {"formation_energy_eV_per_atom": -0.887, "energy_above_hull_meV_per_atom": 0, "band_gap_eV": 0.0, "states_at_fermi_level_per_eV_per_atom": 0.34, "unenhanced_sommerfeld_coefficient_mJ_per_K2_per_mol_of_atoms": 0.8, "density_g_per_cm3": 7.19, "volume_Å3_per_atom": 16.02, "magnetic_order_without_4f_moments": "none", "dimensions_of_bonding": 3, "is_polar": false, "nearest_neighbours_Å": {"Ni–Si": 2.25, "Dy–Si": 3.0}, "neighbours": {"Dy": "10 Si (4 at 3.00, 4 at 3.07 and 2 at 3.11 Å) and 4 Ni at 3.04 Å", "Ni": "5 Si (1 at 2.25, 2 at 2.30 and 2 at 2.31 Å) and 4 Dy at 3.04 Å", "Si1": "1 Ni at 2.25 Å, 2 Si at 2.37 Å and 6 Dy (4 at 3.00 and 2 at 3.11 Å)", "Si2": "4 Ni (2 at 2.30 and 2 at 2.31 Å), 4 Si at 2.80 Å and 4 Dy at 3.07 Å"}, "shortest_distances_of_other_pairs_Å": {"Ni–Ni": 3.66, "Dy–Dy": 3.95}, "lowest_mixture_of_other_formulas": [{"formula": "Dy2Ni3Si5", "space_group": "Ibam", "share_of_atoms": 0.625, "formation_energy_eV_per_atom": -0.823, "structure_is_from": "the Materials Project"}, {"formula": "Dy2NiSi3", "space_group": "Fmmm", "share_of_atoms": 0.375, "formation_energy_eV_per_atom": -0.915, "structure_is_from": "Alexandria"}], "energy_above_that_mixture_meV_per_atom": -29}, "structure": {"cell": {"a": 3.974, "b": 16.316, "c": 3.954}, "sites": [["Dy", "4c", 0, 0.1063, 0.25], ["Ni", "4c", 0, 0.3221, 0.25], ["Si", "4c", 0, 0.4598, 0.25], ["Si", "4c", 0, 0.7497, 0.25]], "relaxed_in": "r²SCAN", "before_relaxation": {"source": "a calculated one from the Materials Project", "space_group": "Cmcm", "cell": {"a": 3.987, "b": 16.326, "c": 3.944}, "sites": [["Dy", "4c", 0, 0.106, 0.25], ["Ni", "4c", 0, 0.3222, 0.25], ["Si", "4c", 0, 0.4596, 0.25], ["Si", "4c", 0, 0.7501, 0.25]]}}, "measured": ["The measured magnetic order of its Dy atoms is antiferromagnetic, by magnetic measurements, on a polycrystal, at low temperature (Zhang et al., AIP Advances, 2018). The calculation holds the 4f electrons of Dy in the core, and so leaves out their moments.", "The measured Néel temperature of its Dy atoms is 25 K, by magnetic measurements, on a polycrystal (Zhang et al., AIP Advances, 2018). The calculation holds the 4f electrons of Dy in the core, and so leaves out their moments.", "A real order can be non-collinear, or repeat over a longer distance than any of the few arrangements that are calculated."], "notes_on_the_results": {"notes": ["The relaxed crystal is itself among the listed phases, one from the Materials Project, and the Materials Project or the COD lists a sample in its space group.", "No lower state came from starting with parallel or opposed spins."]}, "run_times": {"relaxation_and_ground_state": ["The learned potential PET-OMat, first guess at the structure, which DFT may not use (8 atoms): 8 s on 4 vCPUs (Intel Xeon).", "Our DFT code, r²SCAN single point, 11 runs: from 6 s (8 atoms, 320 k-points, light settings) to 39 s (16 atoms, 140 k-points, spin-polarised, light settings) on 4 vCPUs, summing to 2.3 min.", "Our DFT code, r²SCAN single point (16 atoms, 192 k-points, spin-polarised, light settings): 18 s on 16 vCPUs (AMD EPYC).", "Our DFT code, r²SCAN single point, 2 runs (16 atoms, spin-polarised, light settings): 3 s (160 k-points) and 4 s (168 k-points) on one H100 GPU.", "Our DFT code, r²SCAN relaxation, 2 runs (8 atoms): 7 s (320 k-points, 5 steps) and 26 s (720 k-points, 4 steps) on 4 vCPUs.", "Our DFT code, r²SCAN single point with band energies (8 atoms, 360 k-points, bands at 286 k-points): 18 s on 4 vCPUs (Intel Xeon 6975P-C).", "Together these used 18 vCPU-minutes and 7 s of an H100."]}}